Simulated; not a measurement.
{"formula": "C12H8N6", "space_group": "P2_1/c", "property": "effective masses", "method": {"name": "r²SCAN+rVV10 without spin–orbit coupling or phonons, as the bare bands' conductivity masses, averaged over each edge's carriers at 300 K", "program": "The DFT code and BoltzTraP2 26.3.1"}, "notes": ["A carrier's mass is the harmonic mean over directions.", "The distance to the next band is the least at one k-point, among the states within 0.1 eV of the edge.", "Values are capped at 50 mₑ. A heavier mass is only rough, and the interpolation's noise can make it far too light."], "caution": "Some of these results are doubtful; see the notes after them.", "structure": {"cell": {"a": 4.965, "b": 5.267, "c": 18.488, "beta": 92.1}, "sites": [["C", "4e", 0.046, 0.114, 0.3429], ["C", "4e", 0.0808, 0.2241, 0.1009], ["C", "4e", 0.0907, 0.5658, 0.8974], ["C", "4e", 0.1712, 0.5812, 0.2055], ["C", "4e", 0.2893, 0.2071, 0.1529], ["C", "4e", 0.3096, 0.5311, 0.9519], ["H", "4e", 0.055, 0.0776, 0.0602], ["H", "4e", 0.1776, 0.2762, 0.3386], ["H", "4e", 0.2176, 0.7227, 0.2469], ["H", "4e", 0.4243, 0.0447, 0.153], ["N", "4e", 0.3381, 0.1175, 0.704], ["N", "4e", 0.3428, 0.7095, 0.0036], ["N", "4e", 0.4631, 0.1785, 0.4477]], "relaxed_in": "r²SCAN+rVV10", "starting_structure": "a measured one from the Crystallography Open Database"}, "values": {"electron_mass_mₑ": 4.2, "electron_masses_by_direction_mₑ": {"along b": 2.4, "along a": 3.4, "normal to the ab plane": "over 50"}, "electron_density_of_states_mass_mₑ": 4.9, "effective_density_of_conduction_states_at_300_K_per_cm3": 2.7e+20, "conduction_bottom_at": "Γ", "distance_to_the_next_conduction_band_eV": 0.0, "hole_mass_mₑ": 6.3, "hole_masses_by_direction_mₑ": {"along b": 2.6, "along a": 11, "normal to the ab plane": "over 50"}, "hole_density_of_states_mass_mₑ": 6.8, "effective_density_of_valence_states_at_300_K_per_cm3": 4.5e+20, "valence_top_at": "Γ", "distance_to_the_next_valence_band_eV": 0.0}, "ground_state": {"method": "r²SCAN+rVV10", "program": "dft", "energy_above_hull_meV_per_atom": 327, "magnetic_order": "none"}, "notes_on_the_results": {"notes": ["Electrons, whose edge lies at Γ: 2.36 mₑ along b, 3.43 along a and 1400 normal to the ab plane, with a harmonic mean of 4.19. Their density-of-states mass, with all bands and valleys, is 4.88 mₑ. At the edge's own wavevector, the next band lies 0.01 eV higher. Among the states within 0.1 eV of the edge, that vertical distance falls to zero.", "Holes, whose edge lies at Γ: 2.62 mₑ along b, 10.8 along a and 520 normal to the ab plane, with a harmonic mean of 6.30. Their density-of-states mass, with all bands and valleys, is 6.85 mₑ. At the edge's own wavevector, the next band lies 0.01 eV lower. Among the states within 0.1 eV of the edge, that vertical distance falls to zero.", "The gap of these bands, 1.48 eV, is well under HSE06's with spin–orbit coupling, 2.85, so their edges may be other states than the real ones, or have other shapes.", "The remaining notes are on the crystal's structure and ground state.", "In our tests on crystals of molecules, so narrow a gap in r²SCAN+rVV10 was typically 25 to 40% narrower than HSE06's, which may itself be too narrow."], "on_the_method": {"known_error": "We have no test on crystals of molecules or on bands as narrow as its electrons' and holes', whose masses depend strongly on the functional, and whose real carriers often hop as small polarons."}}, "run_times": {"this_property": ["r²SCAN+rVV10 single point with band energies, 4 runs (52 atoms, 24 k-points): from 14 s (bands at 38 k-points) to 42 s (bands at 320 k-points) on 16 vCPUs (AMD EPYC), summing to 1.9 min.", "BoltzTraP2, band interpolation and Boltzmann transport (52 atoms, 6 bands, 115 irreducible k-points): 4 s on 4 vCPUs (AMD EPYC).", "Together these used 31 vCPU-minutes."]}}